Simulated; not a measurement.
{"formula": "CsI", "space_group": "Pm-3m", "property": "sound speeds, the Debye temperature, and rough estimates of the thermal conductivity", "method": {"name": "Christoffel's equation for sound, starting from the crystal as relaxed in revPBE", "program": "dft", "run_in": "revPBE", "by_quantity": ["Debye temperature, longitudinal speed of sound, transverse speed of sound: revPBE, from the elastic constants"], "in_general": "The elastic constants, from strained cells in the ground state's own method, give the speeds and the Debye temperature. Cahill's model gives the conductivity of a glass, and Slack's formula a rough one for the crystal, with no scattering calculated and the anharmonicity guessed from Poisson's ratio. In our test on 51 measured crystals, with r²SCAN's elastic constants, Slack's was typically off by a factor of 2.6, either way. The ground state's own program gives the stresses. Our own scripts fit the elastic constants to them, and apply the published formulas."}, "structure": {"cell": {"a": 4.827}, "sites": [["Cs", "1a", 0, 0, 0], ["I", "1b", 0.5, 0.5, 0.5]], "relaxed_in": "revPBE", "starting_structure": "a measured one from the Crystallography Open Database"}, "values": {"longitudinal_sound_speed_of_a_polycrystal_in_km/s": 1.72, "shear_sound_speed_of_a_polycrystal_in_km/s": 0.93, "Debye_mean_of_the_sound_speeds_in_km/s": 0.97, "highest_sound_speed_in_any_direction_in_km/s": 2.13, "lowest_sound_speed_in_any_direction_in_km/s": 0.66, "acoustic_impedance_of_a_polycrystal_in_MRayl": 6.6, "Debye_temperature_from_the_elastic_constants_in_K": 75, "least_lattice_thermal_conductivity_at_300_K_by_Cahill's_model_in_W/(m_K)": 0.13, "lattice_thermal_conductivity_at_300_K_by_Slack's_formula_in_W/(m_K)": 0.5}, "notes_on_the_results": {"notes": ["Sound, from the elastic constants by the DFT code's revPBE: in a polycrystal 1.72 km/s lengthwise and 0.93 in shear, from a bulk modulus of 7.0 GPa, a shear modulus of 3.3 GPa and a density of 3.84 g/cm³. Its acoustic impedance is 6.6 MRayl.", "The three waves' speeds in km/s are 2.13, 0.66 and 0.66 along a. Over all directions they range from 0.66 to 2.13.", "Debye temperature: 75 K, from a mean speed of 0.97 km/s, which is over the single crystal's directions and weights the slowest waves most.", "Cahill's model gives 0.13 W/(m K) at 300 K for the conductivity that its lattice would have as a glass, which is roughly the least that it could have.", "Slack's formula gives 0.46 W/(m K) at 300 K, for 2 atoms in the primitive cell and a Grüneisen parameter of 1.74, which is only guessed from Poisson's ratio, 0.30. No scattering of phonons was calculated."]}, "run_times": {"this_calculation": ["revPBE relaxation in a fixed cell for the elastic constants, 2 runs (2 atoms, 256 k-points, 1 step): 2 s each on 4 vCPUs (Intel Xeon)."]}}